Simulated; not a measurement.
{"series": "on Si(111), with one H on each top Si atom: AlL₃ binds at Si–H and loses L as HL", "what_changes": "the ligand L", "about": "These values are gathered from the members' own records, and the series may have further members that aren't given here. A pair of members is compared in the methods that have both. The methods disagree on it if two put it in opposite orders, each by more than any stated margin, and it's otherwise too close to tell if one is within that margin. Signs are counted likewise. A percentage is null where the mean size is within the margin. Agreement between methods doesn't show that they're right.", "quantities": [{"quantity": "the barrier from the lowest earlier minimum on the surface to the saddle, in eV", "methods_and_checks": ["Plane-wave PAW DFT on slabs in VASP 6.6.1, with no zero-point terms. A learned potential proposed the structures, r²SCAN+rVV10 converged them, and any other method is a single point on those. This sort of step hasn't been checked against measurements. Where 17 of our saddles' energies from the gas were set against experiments, mostly for small molecules on silicon and metals, r²SCAN+rVV10 was off by 0.38 eV on average (70% of their mean size), and too low in 16. On the same structures the error was 0.30 eV (55%) in rev-vdW-DF2, 0.28 eV (51%) in RPBE. These checks, and any counts of repeated searches, are from calculations in our DFT code, another code. On our DFT code's structures for 81 cases, VASP's barriers and energies differed from that code's by a mean 0.016 eV in r²SCAN+rVV10 (1.4% of their mean size), by 0.009 eV or less in HSE06-D3(BJ) and RPBE (under 1%), and by 0.031 eV in rev-vdW-DF2 (3%). In the 38 quickest of 64 cases that were repeated whole, r²SCAN+rVV10's values differed by a median 0.013 eV (1%). But three of those searches ended with another path or site, and had values up to fourfold, or 1.5 eV, apart. RPBE has no dispersion term, so can put a state that dispersion binds, as it does a large adsorbed molecule, far too high. The methods' agreement is therefore also counted without it. A value “on a cluster” is a hybrid's on the slab, corrected to the named method on a cluster that is cut from it, and so isn't independent of that hybrid's."], "members": [{"member": "Cl (monomer)", "r²SCAN+rVV10": 1.54, "CCSD(T) on a cluster": 1.8, "HSE06-D3(BJ)": 1.5, "rev-vdW-DF2": 1.46, "RPBE": 1.61, "ωB97M-V on a cluster": 1.8}, {"member": "Me (monomer)", "r²SCAN+rVV10": 0.96, "CCSD(T) on a cluster": 1.3, "HSE06-D3(BJ)": 1.03, "rev-vdW-DF2": 0.95, "RPBE": 1.17, "ωB97M-V on a cluster": 1.34}], "agreement": {"margin": 0.03, "all methods but CCSD(T) on a cluster and RPBE and ωB97M-V on a cluster": {"on_each_member's_sign": {"agree": 2, "disagree": 0}, "on_each_pair's_order": {"agree": 1, "disagree": 0}}, "all methods": {"on_each_member's_sign": {"agree": 2, "disagree": 0}, "on_each_pair's_order": {"agree": 1, "disagree": 0}}, "HSE06-D3(BJ) against r²SCAN+rVV10": {"on_each_member's_sign": {"agree": 2, "disagree": 0}, "on_each_pair's_order": {"agree": 1, "disagree": 0}, "mean_difference": 0.015, "mean_absolute_difference_as_percent_of_the_mean_size": 4.4, "mean_absolute_difference_in_changes_between_members_as_percent_of_their_mean_size": 19.0}, "rev-vdW-DF2 against r²SCAN+rVV10": {"on_each_member's_sign": {"agree": 2, "disagree": 0}, "on_each_pair's_order": {"agree": 1, "disagree": 0}, "mean_difference": -0.045, "mean_absolute_difference_as_percent_of_the_mean_size": 3.6, "mean_absolute_difference_in_changes_between_members_as_percent_of_their_mean_size": 12.1}, "CCSD(T) on a cluster against r²SCAN+rVV10": {"on_each_member's_sign": {"agree": 2, "disagree": 0}, "on_each_pair's_order": {"agree": 1, "disagree": 0}, "mean_difference": 0.3, "mean_absolute_difference_as_percent_of_the_mean_size": 24.0, "mean_absolute_difference_in_changes_between_members_as_percent_of_their_mean_size": 13.8}, "RPBE against r²SCAN+rVV10": {"on_each_member's_sign": {"agree": 2, "disagree": 0}, "on_each_pair's_order": {"agree": 1, "disagree": 0}, "mean_difference": 0.14, "mean_absolute_difference_as_percent_of_the_mean_size": 11.2, "mean_absolute_difference_in_changes_between_members_as_percent_of_their_mean_size": 24.1}, "ωB97M-V on a cluster against r²SCAN+rVV10": {"on_each_member's_sign": {"agree": 2, "disagree": 0}, "on_each_pair's_order": {"agree": 1, "disagree": 0}, "mean_difference": 0.32, "mean_absolute_difference_as_percent_of_the_mean_size": 25.6, "mean_absolute_difference_in_changes_between_members_as_percent_of_their_mean_size": 20.7}}}, {"quantity": "the largest rise on the whole way from the reactants to the products, any desorption included, in eV", "methods_and_checks": ["Plane-wave PAW DFT on slabs in VASP 6.6.1, with no zero-point terms. A learned potential proposed the structures, r²SCAN+rVV10 converged them, and any other method is a single point on those. This sort of step hasn't been checked against measurements. Where 17 of our saddles' energies from the gas were set against experiments, mostly for small molecules on silicon and metals, r²SCAN+rVV10 was off by 0.38 eV on average (70% of their mean size), and too low in 16. On the same structures the error was 0.30 eV (55%) in rev-vdW-DF2, 0.28 eV (51%) in RPBE. These checks, and any counts of repeated searches, are from calculations in our DFT code, another code. On our DFT code's structures for 81 cases, VASP's barriers and energies differed from that code's by a mean 0.016 eV in r²SCAN+rVV10 (1.4% of their mean size), by 0.009 eV or less in HSE06-D3(BJ) and RPBE (under 1%), and by 0.031 eV in rev-vdW-DF2 (3%). In the 38 quickest of 64 cases that were repeated whole, r²SCAN+rVV10's values differed by a median 0.013 eV (1%). But three of those searches ended with another path or site, and had values up to fourfold, or 1.5 eV, apart. RPBE has no dispersion term, so can put a state that dispersion binds, as it does a large adsorbed molecule, far too high. The methods' agreement is therefore also counted without it. A value “on a cluster” is a hybrid's on the slab, corrected to the named method on a cluster that is cut from it, and so isn't independent of that hybrid's."], "members": [{"member": "Cl (monomer)", "r²SCAN+rVV10": 1.63, "CCSD(T) on a cluster": 1.8, "HSE06-D3(BJ)": 1.51, "rev-vdW-DF2": 1.49, "RPBE": 1.63, "ωB97M-V on a cluster": 1.8}, {"member": "Me (monomer)", "r²SCAN+rVV10": 0.96, "CCSD(T) on a cluster": 1.3, "HSE06-D3(BJ)": 1.03, "rev-vdW-DF2": 0.95, "RPBE": 1.33, "ωB97M-V on a cluster": 1.34}], "agreement": {"margin": 0.03, "all methods but CCSD(T) on a cluster and RPBE and ωB97M-V on a cluster": {"on_each_member's_sign": {"agree": 2, "disagree": 0}, "on_each_pair's_order": {"agree": 1, "disagree": 0}}, "all methods": {"on_each_member's_sign": {"agree": 2, "disagree": 0}, "on_each_pair's_order": {"agree": 1, "disagree": 0}}, "HSE06-D3(BJ) against r²SCAN+rVV10": {"on_each_member's_sign": {"agree": 2, "disagree": 0}, "on_each_pair's_order": {"agree": 1, "disagree": 0}, "mean_difference": -0.025, "mean_absolute_difference_as_percent_of_the_mean_size": 7.3, "mean_absolute_difference_in_changes_between_members_as_percent_of_their_mean_size": 28.4}, "rev-vdW-DF2 against r²SCAN+rVV10": {"on_each_member's_sign": {"agree": 2, "disagree": 0}, "on_each_pair's_order": {"agree": 1, "disagree": 0}, "mean_difference": -0.075, "mean_absolute_difference_as_percent_of_the_mean_size": 5.8, "mean_absolute_difference_in_changes_between_members_as_percent_of_their_mean_size": 19.4}, "CCSD(T) on a cluster against r²SCAN+rVV10": {"on_each_member's_sign": {"agree": 2, "disagree": 0}, "on_each_pair's_order": {"agree": 1, "disagree": 0}, "mean_difference": 0.255, "mean_absolute_difference_as_percent_of_the_mean_size": 19.7, "mean_absolute_difference_in_changes_between_members_as_percent_of_their_mean_size": 25.4}, "RPBE against r²SCAN+rVV10": {"on_each_member's_sign": {"agree": 2, "disagree": 0}, "on_each_pair's_order": {"agree": 1, "disagree": 0}, "mean_difference": 0.185, "mean_absolute_difference_as_percent_of_the_mean_size": 14.3, "mean_absolute_difference_in_changes_between_members_as_percent_of_their_mean_size": 55.2}, "ωB97M-V on a cluster against r²SCAN+rVV10": {"on_each_member's_sign": {"agree": 2, "disagree": 0}, "on_each_pair's_order": {"agree": 1, "disagree": 0}, "mean_difference": 0.275, "mean_absolute_difference_as_percent_of_the_mean_size": 21.2, "mean_absolute_difference_in_changes_between_members_as_percent_of_their_mean_size": 31.3}}}, {"quantity": "the saddle's energy from the gas, in eV", "methods_and_checks": ["Plane-wave PAW DFT on slabs in VASP 6.6.1, with no zero-point terms. A learned potential proposed the structures, r²SCAN+rVV10 converged them, and any other method is a single point on those. This sort of step hasn't been checked against measurements. Where 17 of our saddles' energies from the gas were set against experiments, mostly for small molecules on silicon and metals, r²SCAN+rVV10 was off by 0.38 eV on average (70% of their mean size), and too low in 16. On the same structures the error was 0.30 eV (55%) in rev-vdW-DF2, 0.28 eV (51%) in RPBE. These checks, and any counts of repeated searches, are from calculations in our DFT code, another code. On our DFT code's structures for 81 cases, VASP's barriers and energies differed from that code's by a mean 0.016 eV in r²SCAN+rVV10 (1.4% of their mean size), by 0.009 eV or less in HSE06-D3(BJ) and RPBE (under 1%), and by 0.031 eV in rev-vdW-DF2 (3%). In the 38 quickest of 64 cases that were repeated whole, r²SCAN+rVV10's values differed by a median 0.013 eV (1%). But three of those searches ended with another path or site, and had values up to fourfold, or 1.5 eV, apart. RPBE has no dispersion term, so can put a state that dispersion binds, as it does a large adsorbed molecule, far too high. The methods' agreement is therefore also counted without it. A value “on a cluster” is a hybrid's on the slab, corrected to the named method on a cluster that is cut from it, and so isn't independent of that hybrid's."], "members": [{"member": "Cl (monomer)", "r²SCAN+rVV10": 0.9, "CCSD(T) on a cluster": 1.1, "HSE06-D3(BJ)": 0.69, "rev-vdW-DF2": 0.81, "RPBE": 1.63, "ωB97M-V on a cluster": 1.08}, {"member": "Me (monomer)", "r²SCAN+rVV10": 0.54, "CCSD(T) on a cluster": 0.81, "HSE06-D3(BJ)": 0.48, "rev-vdW-DF2": 0.49, "RPBE": 1.33, "ωB97M-V on a cluster": 0.85}], "agreement": {"margin": 0.03, "all methods but CCSD(T) on a cluster and RPBE and ωB97M-V on a cluster": {"on_each_member's_sign": {"agree": 2, "disagree": 0}, "on_each_pair's_order": {"agree": 1, "disagree": 0}}, "all methods": {"on_each_member's_sign": {"agree": 2, "disagree": 0}, "on_each_pair's_order": {"agree": 1, "disagree": 0}}, "HSE06-D3(BJ) against r²SCAN+rVV10": {"on_each_member's_sign": {"agree": 2, "disagree": 0}, "on_each_pair's_order": {"agree": 1, "disagree": 0}, "mean_difference": -0.135, "mean_absolute_difference_as_percent_of_the_mean_size": 18.8, "mean_absolute_difference_in_changes_between_members_as_percent_of_their_mean_size": 41.7}, "rev-vdW-DF2 against r²SCAN+rVV10": {"on_each_member's_sign": {"agree": 2, "disagree": 0}, "on_each_pair's_order": {"agree": 1, "disagree": 0}, "mean_difference": -0.07, "mean_absolute_difference_as_percent_of_the_mean_size": 9.7, "mean_absolute_difference_in_changes_between_members_as_percent_of_their_mean_size": 11.1}, "CCSD(T) on a cluster against r²SCAN+rVV10": {"on_each_member's_sign": {"agree": 2, "disagree": 0}, "on_each_pair's_order": {"agree": 1, "disagree": 0}, "mean_difference": 0.235, "mean_absolute_difference_as_percent_of_the_mean_size": 32.6, "mean_absolute_difference_in_changes_between_members_as_percent_of_their_mean_size": 19.4}, "RPBE against r²SCAN+rVV10": {"on_each_member's_sign": {"agree": 2, "disagree": 0}, "on_each_pair's_order": {"agree": 1, "disagree": 0}, "mean_difference": 0.76, "mean_absolute_difference_as_percent_of_the_mean_size": 105.6, "mean_absolute_difference_in_changes_between_members_as_percent_of_their_mean_size": 16.7}, "ωB97M-V on a cluster against r²SCAN+rVV10": {"on_each_member's_sign": {"agree": 2, "disagree": 0}, "on_each_pair's_order": {"agree": 1, "disagree": 0}, "mean_difference": 0.245, "mean_absolute_difference_as_percent_of_the_mean_size": 34.0, "mean_absolute_difference_in_changes_between_members_as_percent_of_their_mean_size": 36.1}}}, {"quantity": "the adsorption energy, in eV", "methods_and_checks": ["Plane-wave PAW DFT on slabs in VASP 6.6.1, with no zero-point terms. A learned potential proposed the structures, r²SCAN+rVV10 converged them, and any other method is a single point on those. This sort of step hasn't been checked against measurements. Where 17 of our saddles' energies from the gas were set against experiments, mostly for small molecules on silicon and metals, r²SCAN+rVV10 was off by 0.38 eV on average (70% of their mean size), and too low in 16. On the same structures the error was 0.30 eV (55%) in rev-vdW-DF2, 0.28 eV (51%) in RPBE. These checks, and any counts of repeated searches, are from calculations in our DFT code, another code. On our DFT code's structures for 81 cases, VASP's barriers and energies differed from that code's by a mean 0.016 eV in r²SCAN+rVV10 (1.4% of their mean size), by 0.009 eV or less in HSE06-D3(BJ) and RPBE (under 1%), and by 0.031 eV in rev-vdW-DF2 (3%). In the 38 quickest of 64 cases that were repeated whole, r²SCAN+rVV10's values differed by a median 0.013 eV (1%). But three of those searches ended with another path or site, and had values up to fourfold, or 1.5 eV, apart. RPBE has no dispersion term, so can put a state that dispersion binds, as it does a large adsorbed molecule, far too high. The methods' agreement is therefore also counted without it. A value “on a cluster” is a hybrid's on the slab, corrected to the named method on a cluster that is cut from it, and so isn't independent of that hybrid's."], "members": [{"member": "Cl (monomer)", "r²SCAN+rVV10": -0.64, "CCSD(T) on a cluster": -0.7, "HSE06-D3(BJ)": -0.81, "rev-vdW-DF2": -0.65, "RPBE": 0.02, "ωB97M-V on a cluster": -0.72}, {"member": "Me (monomer)", "r²SCAN+rVV10": -0.42, "CCSD(T) on a cluster": -0.49, "HSE06-D3(BJ)": -0.56, "rev-vdW-DF2": -0.46, "RPBE": 0.15, "ωB97M-V on a cluster": -0.49}], "agreement": {"margin": 0.03, "all methods but CCSD(T) on a cluster and RPBE and ωB97M-V on a cluster": {"on_each_member's_sign": {"agree": 2, "disagree": 0}, "on_each_pair's_order": {"agree": 1, "disagree": 0}}, "all methods": {"on_each_member's_sign": {"agree": 0, "disagree": 1, "too_close_to_tell": 1}, "on_each_pair's_order": {"agree": 1, "disagree": 0}}, "HSE06-D3(BJ) against r²SCAN+rVV10": {"on_each_member's_sign": {"agree": 2, "disagree": 0}, "on_each_pair's_order": {"agree": 1, "disagree": 0}, "mean_difference": -0.155, "mean_absolute_difference_as_percent_of_the_mean_size": 29.2, "mean_absolute_difference_in_changes_between_members_as_percent_of_their_mean_size": 13.6}, "rev-vdW-DF2 against r²SCAN+rVV10": {"on_each_member's_sign": {"agree": 2, "disagree": 0}, "on_each_pair's_order": {"agree": 1, "disagree": 0}, "mean_difference": -0.025, "mean_absolute_difference_as_percent_of_the_mean_size": 4.7, "mean_absolute_difference_in_changes_between_members_as_percent_of_their_mean_size": 13.6}, "CCSD(T) on a cluster against r²SCAN+rVV10": {"on_each_member's_sign": {"agree": 2, "disagree": 0}, "on_each_pair's_order": {"agree": 1, "disagree": 0}, "mean_difference": -0.065, "mean_absolute_difference_as_percent_of_the_mean_size": 12.3, "mean_absolute_difference_in_changes_between_members_as_percent_of_their_mean_size": 4.5}, "RPBE against r²SCAN+rVV10": {"on_each_member's_sign": {"agree": 0, "disagree": 1, "too_close_to_tell": 1}, "on_each_pair's_order": {"agree": 1, "disagree": 0}, "mean_difference": 0.615, "mean_absolute_difference_as_percent_of_the_mean_size": 116.0, "mean_absolute_difference_in_changes_between_members_as_percent_of_their_mean_size": 40.9}, "ωB97M-V on a cluster against r²SCAN+rVV10": {"on_each_member's_sign": {"agree": 2, "disagree": 0}, "on_each_pair's_order": {"agree": 1, "disagree": 0}, "mean_difference": -0.075, "mean_absolute_difference_as_percent_of_the_mean_size": 14.2, "mean_absolute_difference_in_changes_between_members_as_percent_of_their_mean_size": 4.5}}}, {"quantity": "the reaction energy, in eV", "methods_and_checks": ["Plane-wave PAW DFT on slabs in VASP 6.6.1, with no zero-point terms. A learned potential proposed the structures, r²SCAN+rVV10 converged them, and any other method is a single point on those. This sort of step hasn't been checked against measurements. Where 17 of our saddles' energies from the gas were set against experiments, mostly for small molecules on silicon and metals, r²SCAN+rVV10 was off by 0.38 eV on average (70% of their mean size), and too low in 16. On the same structures the error was 0.30 eV (55%) in rev-vdW-DF2, 0.28 eV (51%) in RPBE. These checks, and any counts of repeated searches, are from calculations in our DFT code, another code. On our DFT code's structures for 81 cases, VASP's barriers and energies differed from that code's by a mean 0.016 eV in r²SCAN+rVV10 (1.4% of their mean size), by 0.009 eV or less in HSE06-D3(BJ) and RPBE (under 1%), and by 0.031 eV in rev-vdW-DF2 (3%). In the 38 quickest of 64 cases that were repeated whole, r²SCAN+rVV10's values differed by a median 0.013 eV (1%). But three of those searches ended with another path or site, and had values up to fourfold, or 1.5 eV, apart. RPBE has no dispersion term, so can put a state that dispersion binds, as it does a large adsorbed molecule, far too high. The methods' agreement is therefore also counted without it. A value “on a cluster” is a hybrid's on the slab, corrected to the named method on a cluster that is cut from it, and so isn't independent of that hybrid's."], "members": [{"member": "Cl (monomer)", "r²SCAN+rVV10": 0.99, "CCSD(T) on a cluster": 0.87, "HSE06-D3(BJ)": 0.7, "rev-vdW-DF2": 0.83, "RPBE": 1.17, "ωB97M-V on a cluster": 0.9}, {"member": "Me (monomer)", "r²SCAN+rVV10": -0.69, "CCSD(T) on a cluster": -0.74, "HSE06-D3(BJ)": -0.86, "rev-vdW-DF2": -0.74, "RPBE": -0.39, "ωB97M-V on a cluster": -0.67}], "agreement": {"margin": 0.03, "all methods but CCSD(T) on a cluster and RPBE and ωB97M-V on a cluster": {"on_each_member's_sign": {"agree": 2, "disagree": 0}, "on_each_pair's_order": {"agree": 1, "disagree": 0}}, "all methods": {"on_each_member's_sign": {"agree": 2, "disagree": 0}, "on_each_pair's_order": {"agree": 1, "disagree": 0}}, "HSE06-D3(BJ) against r²SCAN+rVV10": {"on_each_member's_sign": {"agree": 2, "disagree": 0}, "on_each_pair's_order": {"agree": 1, "disagree": 0}, "mean_difference": -0.23, "mean_absolute_difference_as_percent_of_the_mean_size": 27.4, "mean_absolute_difference_in_changes_between_members_as_percent_of_their_mean_size": 7.1}, "rev-vdW-DF2 against r²SCAN+rVV10": {"on_each_member's_sign": {"agree": 2, "disagree": 0}, "on_each_pair's_order": {"agree": 1, "disagree": 0}, "mean_difference": -0.105, "mean_absolute_difference_as_percent_of_the_mean_size": 12.5, "mean_absolute_difference_in_changes_between_members_as_percent_of_their_mean_size": 6.5}, "CCSD(T) on a cluster against r²SCAN+rVV10": {"on_each_member's_sign": {"agree": 2, "disagree": 0}, "on_each_pair's_order": {"agree": 1, "disagree": 0}, "mean_difference": -0.085, "mean_absolute_difference_as_percent_of_the_mean_size": 10.1, "mean_absolute_difference_in_changes_between_members_as_percent_of_their_mean_size": 4.2}, "RPBE against r²SCAN+rVV10": {"on_each_member's_sign": {"agree": 2, "disagree": 0}, "on_each_pair's_order": {"agree": 1, "disagree": 0}, "mean_difference": 0.24, "mean_absolute_difference_as_percent_of_the_mean_size": 28.6, "mean_absolute_difference_in_changes_between_members_as_percent_of_their_mean_size": 7.1}, "ωB97M-V on a cluster against r²SCAN+rVV10": {"on_each_member's_sign": {"agree": 2, "disagree": 0}, "on_each_pair's_order": {"agree": 1, "disagree": 0}, "mean_difference": -0.035, "mean_absolute_difference_as_percent_of_the_mean_size": 6.5, "mean_absolute_difference_in_changes_between_members_as_percent_of_their_mean_size": 6.5}}}]}